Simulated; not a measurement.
{"formula": "La3TiSe6", "space_group": "Cmc2_1", "property": "electric field gradients and quadrupole couplings", "method": {"name": "r²SCAN+rVV10", "program": "dft", "known_error": "In our tests on 74 crystals, none a known magnet or with a U, 83 quadrupole couplings lay typically 10% from the measured ones, but small ones can be far off, and in four salts with nearly degenerate d orbitals Fe's Mössbauer splittings were mostly 1.6 to 3 times too large."}, "notes": ["The gradients are for atoms at rest. Vzz is the tensor's principal value of largest size. A coupling is the size of eQVzz/h, for the isotope's tabulated quadrupole moment Q (Stone, IAEA, INDC(NDS)-0833, 2021). A site's number counts its element's sites in the structure's order.", "The remaining notes are on the crystal's structure and ground state.", "Without a U, the gap in r²SCAN+rVV10 of a compound with moments on an open d shell can be several times too narrow.", "r²SCAN+rVV10 can choose the wrong magnetic order, or give one to a crystal that really has none."], "caution": "Some of these results are doubtful; see the notes after them.", "values": {"sites": {"La1": {"Vzz_1e21_V_per_m2": 3.14, "asymmetry": 0.85, "Vzz_axis": "towards a neighbouring Se", "isotope": "139La", "quadrupole_coupling_size_MHz": 15.6, "highest_NQR_line_MHz": 3.09}, "La2": {"Vzz_1e21_V_per_m2": -7.19, "asymmetry": 0.54, "isotope": "139La", "quadrupole_coupling_size_MHz": 35.8, "highest_NQR_line_MHz": 7.44}, "Ti": {"Vzz_1e21_V_per_m2": 5.46, "asymmetry": 0.56, "isotope": "49Ti", "quadrupole_coupling_size_MHz": 32.6, "highest_NQR_line_MHz": 6.76}, "Se1": {"Vzz_1e21_V_per_m2": 2.85, "asymmetry": 0.77}, "Se2": {"Vzz_1e21_V_per_m2": 2.88, "asymmetry": 0.49}, "Se3": {"Vzz_1e21_V_per_m2": -2.06, "asymmetry": 0.4}, "Se4": {"Vzz_1e21_V_per_m2": -3.57, "asymmetry": 0.62}}}, "structure": {"cell": {"a": 11.615, "b": 14.354, "c": 7.078}, "sites": [["La", "4a", 0, 0.101, 0], ["La", "8b", 0.183, 0.4004, 0.0823], ["Ti", "4a", 0, 0.301, 0.6223], ["Se", "4a", 0, 0.2787, 0.2742], ["Se", "4a", 0, 0.4603, 0.7713], ["Se", "8b", 0.1619, 0.0271, 0.2915], ["Se", "8b", 0.1655, 0.2369, 0.7941]], "relaxed_in": "r²SCAN+rVV10", "starting_structure": "a calculated one from the Alexandria database"}, "ground_state": {"method": "r²SCAN+rVV10", "program": "dft", "energy_above_hull_meV_per_atom": 106, "magnetic_order": "ferromagnetic", "kind_of_order_is_decided_in_this_method": false}, "notes_on_the_results": {"notes": ["The gradients are those of the magnetic state, whose order, uneven filling of the orbitals or slight distortion can give a site a gradient or an asymmetry that the structure's symmetry forbids. Where it makes a site's atoms differ, the largest is given. Vzz runs from −7.19 to −6.95 at La2, from −2.06 to −1.83 at Se3 and from −3.57 to +2.65 at Se4. An NQR line leaves out the hyperfine field of that order, which would split it.", "Where the asymmetry is near 1, Vzz's sign and axis say little.", "The remaining notes are on the crystal's structure and ground state.", "The magnetic order is undecided, since an order that lay near or below parallel spins in rougher runs has no final run on this structure.", "A distortion to a lower symmetry shifts atoms by up to 0.06 Å, which is averaged out in the structure that is given."]}, "run_times": {"this_property": ["r²SCAN+rVV10 single point with electric field gradients (40 atoms, 32 k-points, spin-polarised): 6.4 min on 16 vCPUs (AMD EPYC)."]}}